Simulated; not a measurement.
{"formula": "Li2AgBi", "space_group": "F-43m", "property": "optical response and colour of a metal", "method": {"name": "r²SCAN", "program": "dft", "known_error": "In our tests on 21 metals, its reflectance near 633 nm missed the measured one by 4 percentage points in the median, but by 19 to 28 in copper, TiN and AuAl₂, and in an earlier test by 38 in VN."}, "notes": ["The spectrum is that of independent particles, without local fields or spin–orbit coupling. The free electrons' damping isn't calculated, but taken as 0.1 eV. The transitions between bands are smeared by 0.1 eV, and their lifetimes, which would smooth peaks and dips, are left out.", "A reflectance is a flat surface's at normal incidence, and the colour is that of its mirror reflection in daylight. They and ε are means over polarisations. The film is free-standing and has that mean ε, and the sunlight is AM1.5G. The sphere is far smaller than the wavelength, and a value for a range is a mean over photon energy. The dip is the lowest clear local minimum from 390 to 750 nm, and its place is only rough.", "r²SCAN puts the filled d bands of Ag too high, so any transitions from them begin too low, in a true metal by some tenths of an eV."], "caution": "Some of these results are doubtful; see the notes after them.", "values": {"unscreened_plasma_energy_of_free_electrons_eV": null, "lowest_plasmon_eV": null, "interband_onset_eV": null, "reflectance_percent": {"450 nm": 41, "550 nm": 38, "633 nm": 40, "650 nm": 41}, "permittivity_at_633_nm": {"ε1": 7.8, "ε2": 12}, "dip_in_reflectance": {"wavelength_nm": 530, "reflectance_percent": 38}, "interband_ε2": {"0.5 eV": 12, "0.75 eV": 16, "1 eV": 19, "1.25 eV": 21, "1.5 eV": 18, "2 eV": 12, "3 eV": 15, "5 eV": 6.0}, "colour_CIELAB": {"L*": 69, "a*": 3, "b*": -3, "C*": 4}, "sunlight_absorbed_by_an_opaque_piece_percent": 55, "daylight_through_a_10_nm_film_percent": 35, "absorption_of_a_small_sphere_in_water_um2_per_um3": {"400 to 700 nm": 9.5, "700 to 1350 nm": 4.7}, "mean_interband_ε2_from_800_to_2500_nm": 18}, "structure": {"cell": {"a": 6.792}, "sites": [["Li", "4a", 0, 0, 0], ["Li", "4c", 0.25, 0.25, 0.25], ["Ag", "4b", 0.5, 0.5, 0.5], ["Bi", "4d", 0.75, 0.75, 0.75]], "relaxed_in": "r²SCAN", "starting_structure": "a measured one from the Crystallography Open Database"}, "ground_state": {"method": "r²SCAN", "program": "dft", "energy_above_hull_meV_per_atom": 31, "magnetic_order": "none"}, "notes_on_the_results": {"notes": ["In this method it is a semimetal, whose few free carriers depend on how the Fermi level is smeared. Their plasma energy comes out about 0.4 eV, which is too rough to count as a value, and the plasmon gets none either.", "Up to 8 eV, the mean ε₂ of the transitions between bands has local peaks of 21 at 1.3 eV and 31 at 3.4 eV. It is already over 1 at 0.3 eV, the lowest energy that is looked at, so no onset is given.", "The absorption of a small sphere of it in water has no strong, clear peak between 0.5 and 5 eV, but rises to 80 μm² per μm³ by 5 eV. The sphere's plasmon needs ε₁ near −3.5 and a small ε₂.", "The remaining notes are on the crystal's structure and ground state.", "Learned potentials relaxed some other structures of this formula and put them higher, and DFT didn't calculate them, so one may still be lower.", "The ground state's bands, in r²SCAN, touch or overlap only slightly, and that functional can close a real gap.", "Spin–orbit coupling takes the ground state's density of states at the Fermi level from 0.01 to 0.04 per eV per atom."]}, "run_times": {"this_property": ["r²SCAN single point with independent-particle optics (4 atoms, 9×9×9 k-mesh, 24 empty bands): 58 s on 4 vCPUs (AMD EPYC)."]}}